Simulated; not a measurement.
{"formula": "HgZnS2", "space_group": "Pmc2_1", "property": "surface energy and band edges", "of": {"face": "(1 1 0)", "termination": "HgZnS2, with HgZnS2 at 1.13 Å beneath it as cut"}, "method": {"name": "r²SCAN on a slab, with HSE06 for the band edges that are marked so", "program": "dft", "known_error": "In our tests on ten faces, ionisation energies were on average 0.4 eV off in HSE06 and 0.8 in r²SCAN, and up to 1.1 and 1.7 too low (MgO), and seven faces' affinities 0.3 and 0.4 eV off on average, and up to 0.9 and 1.2; the surface energy is untested."}, "notes": ["The cut breaks 3.8 Hg–S (2.56 Å) and 3.8 Zn–S (2.36 Å) bonds per nm², for the two new faces together.", "The slab is bare and stoichiometric. A learned potential (PET-OMat) chose its cut and starting positions, from which r²SCAN relaxed it, with its middle held. A reconstruction may have been missed.", "The values leave out spin–orbit coupling."], "caution": "The crystal's structure or ground state is in some doubt; see the notes after the results.", "structure": {"cell": {"a": 3.951, "b": 6.954, "c": 6.565}, "sites": [["Hg", "2a", 0, 0.1729, 0], ["Zn", "2b", 0.5, 0.3378, 0.4914], ["S", "2a", 0, 0.1808, 0.3885], ["S", "2b", 0.5, 0.3565, 0.847]], "relaxed_in": "r²SCAN", "starting_structure": "a calculated one from the Alexandria database", "slab": {"atoms": 40, "thickness_A": 17.2, "surface_cell": {"a": 6.57, "b": 8.0, "gamma": 90.0}}}, "values": {"surface_energy_J_per_m2": 0.32, "ionisation_energy_eV": 5.96, "electron_affinity_eV": 4.99, "ionisation_energy_hse06_eV": 6.35, "electron_affinity_hse06_eV": 4.75, "gap_at_face_eV": 0.98, "tensile_surface_stress_averaged_over_directions_N_per_m": 0.1, "outer_atoms_move_out_from_slab_middle_A": {"S": {"least": 0.09, "greatest": 0.2}, "Zn": -0.61, "Hg": -0.52}}, "ground_state": {"method": "r²SCAN", "program": "dft", "energy_above_hull_meV_per_atom": 29, "magnetic_order": "none"}, "notes_on_the_results": {"notes": ["The remaining notes are on the crystal's structure and ground state.", "Without spin–orbit coupling, a narrow gap in r²SCAN of a compound of Sb, Te, Hg or Tl can be too wide as well as too narrow."]}, "run_times": {"this_property": ["The learned potential PET-OMat, first guess at the structure, which DFT may not use (8 atoms): 8 s on 4 vCPUs (AMD EPYC).", "The learned potential PET-OMat, screening and relaxations of candidate slabs, 3 runs (at most 128 atoms): from 41 s (1 face) to 3.9 min (13 faces) on 16 vCPUs, summing to 5.6 min.", "r²SCAN relaxation in a fixed cell, 6 runs (cell with vacuum): from 9 s (16 atoms, 24 k-points, 5 steps) to 1.9 min (40 atoms, 16 k-points, 5 steps) on 16 vCPUs, summing to 3.5 min.", "r²SCAN single point, 8 runs: from 12 s (16 atoms, 15 k-points, cell with vacuum) to 64 s (16 atoms, 40 k-points, cell with vacuum) on 4 vCPUs (Intel Xeon), summing to 4.7 min.", "r²SCAN single point, 5 runs (cell with vacuum): from 16 s (24 atoms, 25 k-points) to 23 s (40 atoms, 25 k-points) on 16 vCPUs, summing to 1.7 min.", "r²SCAN single point with band energies, 3 runs (cell with vacuum): from 23 s (24 atoms, 40 k-points, bands at 26 k-points) to 75 s (40 atoms, 25 k-points, bands at 16 k-points) on 16 vCPUs, summing to 2.2 min.", "r²SCAN single point with band energies (8 atoms, 108 k-points, bands at 1 k-point): 19 s on 4 vCPUs (Intel Xeon).", "HSE06 single point, 4 runs: from 15 s (8 atoms, 108 k-points) to 56 s (24 atoms, 9 k-points, cell with vacuum) on 16 vCPUs, summing to 2.3 min.", "Together these used 4.4 vCPU-hours.", "These runs were for 3 cuts of its faces together."]}}